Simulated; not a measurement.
{"formula": "Sm", "space_group": "R-3m", "property": "Bader charges", "method": {"name": "r²SCAN, with Bader's analysis of the density", "program": "our DFT code", "known_error": "In our tests on ten compounds of lanthanides with 4f in the core, our DFT code's charge on the lanthanide was 0.03 to 0.08 e higher than VASP's, and no other element's differed by more."}, "notes": ["Sites are numbered by element in the order of the structure's list, and are given only where an element's atoms differ by 0.05 e or more.", "A Bader charge is not an oxidation state: in a salt it's usually smaller, and in an alloy it also counts how the atoms share the space.", "Our own script averages the atoms' charges, and gives any maximum of the density on a bond between two like atoms of a non-metal or metalloid to those atoms.", "The remaining notes are on the crystal's structure and ground state.", "Sm is calculated as trivalent, with its 4f electrons held in the core, so their moment and levels are left out. Its PAW file is pslibrary's, regenerated with an added f projector that was set by agreement with VASP."], "caution": "Some of these results are doubtful; see the notes after them.", "values": {"mean_charges_e": null}, "structure": {"cell": {"a": 3.68, "c": 26.449}, "sites": [["Sm", "3a", 0, 0, 0], ["Sm", "6c", 0, 0, 0.2225]], "relaxed_in": "r²SCAN", "starting_structure": "a measured one from the Crystallography Open Database"}, "ground_state": {"method": "r²SCAN", "program": "our DFT code", "energy_above_hull_meV_per_atom": 0, "magnetic_order_without_4f_moments": "antiferromagnetic"}, "notes_on_the_results": {"notes": ["A run for this analysis departs from the ground state's: a moment differs by 0.22 μB. So one of the two isn't converged, or they are in different states. For that reason its figures, which follow, don't count as the crystal's values.", "Bader charges, in e, as each element's mean: Sm +0.00.", "Where an element's atoms differ, their charges by site are: Sm1 +0.07 and Sm2 −0.04.", "The atoms' regions have mean volumes, in Å³, of: Sm 34.5.", "The remaining notes are on the crystal's structure and ground state.", "DFT often gives a metal weak moments, outside its 4f shells, that the real one lacks, so this one's may not be real. In the real crystal, ordered 4f spins can induce such weak moments, and set their order."]}, "run_times": {"this_property": ["Our DFT code, r²SCAN single point with Bader charges, 2 runs (3 atoms, 2,700 k-points, spin-polarised): 6.0 to 7.7 min each on 4 vCPUs (AMD EPYC)."]}}